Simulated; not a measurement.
{"material": "amorphous SiO₂/largely crystalline HfO₂ with an oxide layer of 75% Ho and 25% Ge", "family": "dipole layers between amorphous silica and largely crystalline hafnia", "design": {"dopant": "Ho", "codopant": "Ge", "share": 25}, "added_cations_1e14_per_cm2": {"Ge": 1.81, "Ho": 5.44}, "method": "Learned potentials made this structure. NEP89 quenched the two films, and PET-MAD relaxed them, and then, with every mass set to 25 u, melted the middle of the stack at 5000 K, held it at 3200 K for 4.5 ps, cooled it to 1400 K in 9 ps and then to 100 K, and relaxed it. r²SCAN in our DFT code at 500 eV (PAW, Γ point, dipole correction) then relaxed it for up to 12 steps, towards 0.12 eV/Å. Atoms tagged 0 stayed where the potentials put them, and those tagged 2 moved as one body. The undoped stacks' and crystalline oxides' values were calculated beforehand in our DFT code, with the same PAW files. A threshold shift is the vacuum step of a blank, which is the same stack with a layer of HfO₂, less this stack's. The learned potential is poor for open 4f shells, so it melted Y in place of Ho, and only the DFT relaxation tells the two apart. There Ho is trivalent, with its 4f electrons held in the core, so their levels are left out of the gap.", "check_against_measurements": "This method missed its check: for six elements, differences between mean shifts were 0.32 V off, where 0.25 was allowed and predicting no change gives 0.44. That supports a large change's direction, and not its size. The other quantities are unchecked. No measured shift was compared for Ge. No measured shift was compared for Ho.", "limits": "There is no silicon channel, gate metal or fixed charge, and the layer was put at the interface by hand. The potentials have no explicit long-range electrostatics. PET-MAD's energies favour large dipoles more than r²SCAN's do, so it probably exaggerates differences between layers. The slab's free faces can set its gap. The melt's height is fixed by an assumed volume for each oxide, which the added thickness mostly repeats.", "note": "This is one small glass. Its step scatters from glass to glass by 0.6 to 1.2 V, depending on the layer, so only the mean of many is a prediction. A state's shares are as our DFT code divides it among the atoms, and another division would give other shares.", "caution": "Some of these results are doubtful; see the notes after them.", "zero_of_the_shifts": "The blank only adds HfO₂ to HfO₂, which should shift nothing, yet its vacuum step lies 0.26 ± 0.05 V from that of the stack with no layer, for an unknown cause. So the zero of these shifts is unsure by about that much, and those from the blank were mostly more negative than the measured ones.", "threshold_shift_of_all_cells_V": {"mean": -0.332, "standard_error": 0.077, "cells": 127, "mean_from_the_stack_with_no_layer": -0.067}, "r2SCAN": {"vacuum_step_hafnia_less_silica_eV": -1.772, "slab_gap_eV": 3.886, "highest_filled_state_shares": {"O": 0.93, "Si": 0.0, "Hf": 0.06, "Ho": 0.0, "Ge": 0.01}, "lowest_empty_state_shares": {"O": 0.48, "Si": 0.0, "Hf": 0.52, "Ho": 0.0, "Ge": 0.0}, "threshold_shift_V": 0.179, "largest_force_left_eV_per_angstrom": 0.077, "dopants": {"Ge": {"effective_coordination_number": 3.99, "oxygen_bond_angstrom": 1.76, "share_of_its_oxygens_on_Si": 0.12, "share_of_its_oxygens_on_Hf": 0.75}, "Ho": {"effective_coordination_number": 5.14, "oxygen_bond_angstrom": 2.246, "share_of_its_oxygens_on_Si": 0.38, "share_of_its_oxygens_on_Hf": 0.69}}, "Si_O_Si_bridges": 42, "oxygens_on_one_Si": 12, "O_O_bonds": 0}, "structure_from_the_learned_potentials": {"cell_angstrom": [10.5, 10.5, 29.0], "elements": "O O O Si O Si O Si O O O Si Si O Si O Si O O Si O O O Si Si O O O Si Si O Si O Si O Si O Si O Si O O Si O Si O O O O Si O O O O O O O O O O Si O Si O Si O O O O O Si O O O O O Hf O Hf Hf Hf Hf O O O O Hf O O Hf O O Hf O O Hf O O Hf O O O Hf O O O O Hf O Hf Hf O O O Hf O Hf O Hf O Hf O O Hf O O O O O O O O O O Hf Hf O Hf O Hf O O Hf O O Ho O O O O Ho Ho O O O Ho Ge Ho O Ho Ge O O O O", "tags": "000101100101110000010110110111000110101010011011010010101100001101010001111121112211212122222212221121112121221222111212111222212112112122122112111111111111111111111", "positions_angstrom": [[5.747, 2.725, 7.567], [1.735, 3.892, 5.599], [0.318, 4.396, 7.745], [6.296, 3.023, 9.054], [6.294, 5.914, 7.427], [4.405, 3.481, 11.301], [1.233, 3.836, 10.096], [0.259, 4.372, 6.118], [9.318, 0.576, 5.337], [7.148, 5.54, 12.507], [5.131, 6.697, 5.331], [10.19, 7.12, 11.041], [0.628, 5.037, 9.203], [7.732, 2.267, 12.619], [8.843, 1.992, 5.997], [10.344, 5.91, 5.714], [7.461, 5.685, 8.529], [9.013, 8.357, 5.977], [1.593, 8.544, 7.701], [5.539, 9.263, 11.616], [6.5, 4.325, 5.376], [5.373, 9.043, 10.003], [9.862, 10.391, 12.763], [5.953, 2.95, 5.978], [1.57, 7.829, 9.123], [6.108, 7.765, 12.078], [3.918, 0.04, 8.564], [9.993, 5.694, 10.19], [2.695, 6.458, 15.236], [4.158, 8.945, 8.949], [9.634, 3.344, 5.507], [9.035, 6.769, 6.179], [1.346, 0.962, 8.369], [1.348, 3.333, 11.618], [5.209, 2.191, 12.009], [6.416, 5.857, 5.798], [0.196, 8.17, 9.879], [2.049, 9.017, 6.218], [6.887, 1.854, 10.011], [10.226, 0.905, 8.4], [7.059, 6.431, 9.904], [4.352, 7.884, 7.67], [3.193, 3.701, 6.327], [1.706, 6.222, 8.947], [7.321, 6.757, 11.475], [0.735, 9.336, 5.361], [2.932, 8.338, 9.856], [4.453, 4.944, 11.848], [9.304, 1.963, 7.566], [6.734, 1.561, 11.621], [8.743, 6.346, 7.752], [9.842, 10.011, 7.673], [1.799, 0.004, 14.287], [4.4, 3.028, 5.414], [8.72, 7.541, 11.566], [3.531, 5.275, 6.808], [4.922, 3.518, 9.775], [0.531, 1.992, 11.924], [7.236, 1.981, 5.662], [2.794, 10.474, 6.326], [9.833, 9.723, 6.073], [7.792, 6.409, 5.224], [0.237, 0.466, 11.427], [6.617, 10.452, 11.839], [3.943, 6.858, 6.434], [9.918, 0.7, 10.01], [7.516, 4.09, 8.846], [0.78, 7.175, 12.19], [2.828, 7.73, 5.62], [3.059, 2.506, 7.449], [2.815, 0.906, 7.678], [2.929, 2.815, 11.688], [1.938, 8.672, 20.139], [5.743, 3.008, 19.938], [9.314, 4.484, 15.236], [6.164, 3.657, 16.777], [0.5, 5.614, 23.346], [4.943, 1.545, 15.097], [0.715, 3.784, 14.747], [1.374, 0.286, 19.897], [2.251, 8.279, 22.241], [7.499, 5.615, 23.346], [8.525, 2.86, 18.333], [9.3, 7.81, 20.111], [7.5, 6.867, 21.763], [1.248, 5.665, 15.426], [9.249, 8.278, 22.244], [0.005, 0.581, 18.584], [7.497, 4.143, 21.958], [5.746, 3.027, 22.248], [0.498, 9.394, 21.959], [9.248, 4.467, 23.773], [7.5, 0.363, 23.352], [7.497, 1.616, 21.771], [10.251, 10.398, 15.977], [0.499, 0.362, 23.353], [5.754, 9.716, 23.774], [2.249, 4.465, 23.776], [6.89, 3.965, 18.501], [2.746, 0.223, 18.479], [7.502, 9.396, 21.955], [5.719, 8.078, 20.175], [7.478, 7.136, 19.555], [10.479, 5.36, 18.684], [5.744, 1.659, 23.725], [3.641, 5.506, 16.165], [2.247, 6.907, 23.714], [5.316, 5.882, 13.442], [5.749, 6.91, 23.716], [3.998, 5.615, 23.344], [4.263, 3.598, 15.937], [3.996, 4.142, 21.956], [9.247, 9.714, 23.777], [9.25, 1.657, 23.725], [5.369, 9.485, 18.498], [7.737, 1.486, 15.901], [7.076, 7.755, 16.318], [2.246, 1.655, 23.727], [0.667, 7.027, 19.545], [5.746, 4.469, 23.77], [4.246, 1.774, 19.385], [2.364, 8.039, 15.421], [5.057, 0.103, 20.011], [2.247, 3.024, 22.251], [0.499, 6.866, 21.761], [3.999, 6.867, 21.761], [2.251, 9.713, 23.772], [10.041, 2.068, 14.669], [9.251, 6.908, 23.718], [5.488, 4.129, 14.319], [2.433, 5.794, 19.554], [0.499, 1.615, 21.769], [3.616, 3.131, 17.831], [3.35, 6.546, 13.732], [9.247, 3.027, 22.25], [4.215, 6.671, 19.621], [3.996, 1.616, 21.769], [5.752, 8.279, 22.242], [7.204, 8.643, 18.272], [4.001, 0.362, 23.352], [4.004, 9.395, 21.958], [7.777, 6.072, 17.801], [9.601, 1.715, 17.06], [0.499, 4.142, 21.959], [4.102, 7.977, 18.146], [1.605, 9.455, 16.839], [0.592, 7.836, 17.749], [2.66, 2.962, 14.763], [6.016, 9.558, 16.195], [5.904, 5.624, 19.445], [1.665, 3.897, 18.572], [9.86, 6.147, 16.633], [4.234, 9.63, 12.516], [0.597, 2.995, 16.884], [6.002, 6.805, 15.061], [7.62, 3.364, 14.439], [0.044, 0.423, 14.299], [2.238, 8.54, 12.892], [2.231, 2.314, 20.068], [3.485, 1.255, 13.421], [6.134, 0.816, 16.152], [1.61, 10.163, 11.495], [8.818, 7.73, 15.664], [0.953, 4.282, 12.835], [5.497, 0.997, 17.782]]}, "structure_after_r2SCAN": {"cell_angstrom": [10.5, 10.5, 29.0], "elements": "O O O Si O Si O Si O O O Si Si O Si O Si O O Si O O O Si Si O O O Si Si O Si O Si O Si O Si O Si O O Si O Si O O O O Si O O O O O O O O O O Si O Si O Si O O O O O Si O O O O O Hf O Hf Hf Hf Hf O O O O Hf O O Hf O O Hf O O Hf O O Hf O O O Hf O O O O Hf O Hf Hf O O O Hf O Hf O Hf O Hf O O Hf O O O O O O O O O O Hf Hf O Hf O Hf O O Hf O O Ho O O O O Ho Ho O O O Ho Ge Ho O Ho Ge O O O O", "tags": "000101100101110000010110110111000110101010011011010010101100001101010001111121112211212122222212221121112121221222111212111222212112112122122112111111111111111111111", "positions_angstrom": [[5.747, 2.725, 7.567], [1.735, 3.892, 5.599], [0.318, 4.396, 7.745], [6.319, 3.013, 9.024], [6.294, 5.914, 7.427], [4.475, 3.544, 11.23], [1.311, 3.814, 9.976], [0.259, 4.372, 6.118], [9.318, 0.576, 5.337], [7.246, 5.554, 12.492], [5.131, 6.697, 5.331], [10.262, 7.136, 11.045], [0.674, 5.053, 9.174], [7.822, 2.334, 12.445], [8.843, 1.992, 5.997], [10.344, 5.91, 5.714], [7.461, 5.685, 8.529], [9.013, 8.357, 5.977], [1.593, 8.544, 7.701], [5.603, 9.289, 11.558], [6.5, 4.325, 5.376], [5.432, 9.056, 9.953], [9.946, 10.419, 12.674], [5.953, 2.95, 5.978], [1.616, 7.834, 9.119], [6.186, 7.789, 12.02], [3.918, 0.04, 8.564], [10.074, 5.703, 10.203], [2.747, 6.571, 15.042], [4.185, 8.953, 8.936], [9.634, 3.344, 5.507], [9.035, 6.769, 6.179], [1.346, 0.962, 8.369], [1.428, 3.381, 11.507], [5.275, 2.242, 11.927], [6.416, 5.857, 5.798], [0.25, 8.186, 9.88], [2.049, 9.017, 6.218], [6.896, 1.801, 9.919], [10.226, 0.905, 8.4], [7.101, 6.44, 9.901], [4.352, 7.884, 7.67], [3.193, 3.701, 6.327], [1.753, 6.234, 8.923], [7.41, 6.772, 11.452], [0.735, 9.336, 5.361], [2.973, 8.34, 9.861], [4.524, 5.034, 11.701], [9.304, 1.963, 7.566], [6.783, 1.577, 11.536], [8.743, 6.346, 7.752], [9.842, 10.011, 7.673], [1.854, 0.076, 14.216], [4.4, 3.028, 5.414], [8.79, 7.565, 11.548], [3.531, 5.275, 6.808], [4.956, 3.545, 9.707], [0.633, 2.04, 11.866], [7.236, 1.981, 5.662], [2.794, 10.474, 6.326], [9.833, 9.723, 6.073], [7.792, 6.409, 5.224], [0.316, 0.518, 11.367], [6.68, 10.475, 11.804], [3.943, 6.858, 6.434], [9.929, 0.725, 10.003], [7.516, 4.09, 8.846], [0.833, 7.238, 12.201], [2.828, 7.73, 5.62], [3.059, 2.506, 7.449], [2.815, 0.906, 7.678], [3.006, 2.879, 11.605], [1.968, 8.897, 19.748], [5.771, 3.248, 19.58], [9.372, 4.633, 14.978], [6.204, 3.795, 16.493], [0.535, 5.865, 22.943], [4.97, 1.699, 14.778], [0.767, 3.9, 14.554], [1.368, 0.565, 19.599], [2.286, 8.529, 21.839], [7.533, 5.866, 22.943], [8.558, 3.099, 18.054], [9.34, 8.07, 19.73], [7.535, 7.118, 21.36], [1.319, 5.772, 15.251], [9.284, 8.529, 21.842], [-0.04, 0.847, 18.375], [7.532, 4.394, 21.556], [5.781, 3.278, 21.845], [0.533, 9.644, 21.556], [9.282, 4.718, 23.371], [7.535, 0.613, 22.949], [7.532, 1.867, 21.368], [10.293, 10.536, 15.866], [0.534, 0.612, 22.95], [5.788, 9.966, 23.371], [2.284, 4.716, 23.373], [6.925, 4.21, 18.175], [2.754, 0.499, 18.189], [7.536, 9.647, 21.552], [5.765, 8.319, 19.772], [7.532, 7.384, 19.169], [10.493, 5.576, 18.367], [5.779, 1.91, 23.322], [3.719, 5.629, 15.935], [2.282, 7.158, 23.311], [5.308, 6.035, 13.296], [5.784, 7.161, 23.313], [4.032, 5.865, 22.941], [4.291, 3.689, 15.664], [4.03, 4.392, 21.553], [9.282, 9.964, 23.374], [9.285, 1.908, 23.322], [5.456, 9.737, 18.128], [7.8, 1.747, 15.585], [7.193, 7.993, 15.97], [2.281, 1.906, 23.324], [0.694, 7.256, 19.166], [5.781, 4.72, 23.367], [4.273, 1.985, 19.049], [2.441, 8.155, 15.203], [5.179, 0.346, 19.651], [2.282, 3.275, 21.848], [0.533, 7.117, 21.358], [4.034, 7.118, 21.358], [2.286, 9.963, 23.369], [10.139, 2.176, 14.478], [9.286, 7.159, 23.315], [5.522, 4.274, 14.104], [2.473, 6.056, 19.15], [0.534, 1.865, 21.366], [3.633, 3.333, 17.541], [3.357, 6.647, 13.52], [9.282, 3.277, 21.847], [4.242, 6.95, 19.204], [4.031, 1.866, 21.366], [5.786, 8.529, 21.839], [7.303, 8.893, 17.904], [4.036, 0.613, 22.949], [4.038, 9.645, 21.555], [7.853, 6.323, 17.434], [9.618, 1.936, 16.8], [0.534, 4.392, 21.556], [4.106, 8.298, 17.762], [1.739, 9.62, 16.594], [0.609, 8.022, 17.364], [2.686, 3.033, 14.529], [6.147, 9.79, 15.814], [5.913, 5.89, 19.032], [1.716, 4.151, 18.256], [9.905, 6.342, 16.298], [4.288, 9.655, 12.429], [0.64, 3.188, 16.649], [6.011, 6.967, 14.889], [7.657, 3.659, 14.093], [0.096, 0.507, 14.195], [2.285, 8.627, 12.821], [2.249, 2.598, 19.727], [3.476, 1.296, 13.216], [6.221, 1.042, 15.8], [1.725, 10.272, 11.427], [8.896, 7.88, 15.237], [1.012, 4.402, 12.644], [5.498, 1.216, 17.4]]}, "notes_on_the_results": {"known_limit": "Where our DFT code holds a lanthanide's 4f shell in the core, it uses pslibrary's PAW files with an added f projector. That projector was set by agreement with VASP, so a repeat in VASP isn't wholly independent. "}, "run_times": ["melt and quench of 2 cells with the learned potential PET-MAD, 64 runs (165 atoms): 2,125 to 6,753 s each on 4 vCPUs (AMD EPYC, Intel Xeon).", "r²SCAN relaxation in our DFT code, 128 runs (165 atoms): 125 to 867 s each on 16 vCPUs (AMD EPYC, Intel Xeon).", "HSE06 single point in our DFT code, 4 runs (165 atoms): 452 to 1,089 s each on 16 vCPUs (AMD EPYC, Intel Xeon)."]}